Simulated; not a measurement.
{"formula": "EuHg3", "space_group": "P6_3/mmc", "property": "optical response and colour of a metal", "method": {"name": "r²SCAN", "program": "dft", "known_error": "In our tests on 21 metals, its reflectance near 633 nm missed the measured one by 4 percentage points in the median, but by 19 to 28 in copper, TiN and AuAl₂, and in an earlier test by 38 in VN."}, "notes": ["The spectrum is that of independent particles, without local fields or spin–orbit coupling. The free electrons' damping isn't calculated, but taken as 0.1 eV. The transitions between bands are smeared by 0.1 eV, and their lifetimes, which would smooth peaks and dips, are left out.", "A reflectance is a flat surface's at normal incidence, and the colour is that of its mirror reflection in daylight. They and ε are means over polarisations. The film is free-standing and has that mean ε, and the sunlight is AM1.5G. The sphere is far smaller than the wavelength, and a value for a range is a mean over photon energy. The dip is the lowest clear local minimum from 390 to 750 nm, and its place is only rough.", "These are the figures of the magnetic order that is given, and can change much with that order. The plasma energy and colour can be far off if the moments are false. r²SCAN misplaces the f levels of Eu, so the transitions from or to them are unreliable.", "The lowest plasmon is taken as the first energy at which ε₁ rises through zero with an ε₂ under 2, or under 5 if that zero is sharp. The strongest peak of energy loss can lie far higher.", "The remaining notes are on the crystal's structure and ground state.", "r²SCAN puts Eu's filled 4f levels too high, which narrows the gap of a compound of divalent Eu or closes it, and its volume can be 5% too small.", "r²SCAN can choose the wrong magnetic order in a metal."], "structure": {"cell": {"a": 6.841, "c": 5.122}, "sites": [["Eu", "2c", "1/3", "2/3", 0.25], ["Hg", "6h", 0.8407, 0.6814, 0.25]], "relaxed_in": "r²SCAN", "starting_structure": "a calculated one from the Materials Project"}, "values": {"unscreened_plasma_energy_of_free_electrons_eV": 4.45, "least_unscreened_plasma_energy_over_polarisations_eV": 4.27, "polarisation_of_plasmon_and_onset": "none, as they are those of the mean ε", "lowest_plasmon_eV": 6.69, "interband_onset_eV": null, "reflectance_percent": {"450 nm": 56, "550 nm": 58, "633 nm": 54, "650 nm": 60}, "permittivity_at_633_nm": {"ε1": -4.9, "ε2": 9.0}, "dip_in_reflectance": {"wavelength_nm": 610, "reflectance_percent": 49}, "interband_ε2": {"0.5 eV": 119, "0.75 eV": 68, "1 eV": 33, "1.25 eV": 18, "1.5 eV": 11, "2 eV": 9.5, "3 eV": 8.9, "5 eV": 3.8}, "plasmonic_quality_−ε1/ε2_at_633_nm": 0.54, "colour_CIELAB": {"L*": 79, "a*": -4, "b*": -1, "C*": 5}, "sunlight_absorbed_by_an_opaque_piece_percent": 31, "daylight_through_a_10_nm_film_percent": 32, "width_of_hyperbolic_range_eV": 0.0, "absorption_of_a_small_sphere_in_water_um2_per_um3": {"400 to 700 nm": 24, "700 to 1350 nm": 4.7}, "mean_interband_ε2_from_800_to_2500_nm": 44}, "ground_state": {"method": "r²SCAN", "program": "dft", "energy_above_hull_meV_per_atom": 0, "magnetic_order": "antiferromagnetic"}, "notes_on_the_results": {"notes": ["The free electrons' plasma energy is 4.45 eV (4.5 across c and 4.3 along c). With the transitions between bands, the lowest plasmon lies at 6.69 eV, where the mean ε₁ rises through zero and ε₂, with the free electrons' part, is 2.0. By axis, the lowest plasmons are: none under 8 eV (a zero at 6.70 eV is too damped) across c and 6.68 eV along c.", "Up to 8 eV, the mean ε₂ of the transitions between bands has a local peak of 15 at 2.2 eV. It is already over 1 at 0.3 eV, the lowest energy that is looked at, so no onset is given. A clear window, in which it stays under 1 just above the plasmon, is looked for only where the plasmon lies under 5 eV.", "At 633 nm, by axis, ε is −3.3 + 8.5i across c and −8.1 + 10i along c. Depending on the polarisation, it reflects 50% across c and 64% along c, a contrast of 14 points.", "Between 0.5 and 5 eV, a small sphere of it in water absorbs with its most prominent peak at 1.96 eV, where its cross-section for each volume is 22 μm² per μm³ and ε is −3.2 + 8.5i for the polarisation that absorbs most. By 5 eV that cross-section has risen further, to 119. The sphere's plasmon needs ε₁ near −3.5 and a small ε₂.", "From 7.49 eV to 7.64 eV, ε₁ is negative for one polarisation and positive for another. But to count as hyperbolic it has to be larger in size than ε₂ in both, and no such range is 0.05 eV wide. Within that stretch it comes nearest at 7.58 eV, where ε is 0.19 + 3.2i across c and −0.14 + 2.9i along c."]}, "run_times": {"this_property": ["r²SCAN single point with independent-particle optics (8 atoms, 640 k-points, 82 empty bands, spin-polarised): 84 min on 4 vCPUs (AMD EPYC)."]}}